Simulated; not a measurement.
{"formula": "VMo4", "space_group": "C2/m", "property": "Bader charges", "method": {"name": "r²SCAN, with Bader's analysis of the density", "program": "our DFT code", "known_error": "In our tests on over 100 crystals, our DFT code's and VASP's mean charges of an element differed by 0.01 e in the median, and by about 0.3 e at most, in perchlorates, where our DFT code's match a calculation with all the electrons."}, "notes": ["Sites are numbered by element in the order of the structure's list, and are given only where an element's atoms differ by 0.05 e or more.", "A Bader charge is not an oxidation state: in a salt it's usually smaller, and in an alloy it also counts how the atoms share the space.", "Our own script averages the atoms' charges, and gives any maximum of the density on a bond between two like atoms of a non-metal or metalloid to those atoms.", "Electrons between the atoms, as in an electride, count as an atom's unless the density has a maximum there."], "values": {"mean_charges_e": {"V": 0.67, "Mo": -0.17}, "charges_of_unlike_sites_e": {"Mo1": -0.12, "Mo2": -0.22}, "mean_basin_volumes_Å3": {"V": 11.1, "Mo": 16.2}}, "structure": {"cell": {"a": 12.814, "b": 4.403, "c": 2.712, "beta": 98.02}, "sites": [["V", "2a", 0, 0, 0], ["Mo", "4i", 0.1979, 0, 0.7973], ["Mo", "4i", 0.4015, 0, 0.5993]], "relaxed_in": "r²SCAN", "starting_structure": "a calculated one from the Alexandria database"}, "ground_state": {"method": "r²SCAN", "program": "our DFT code", "energy_above_hull_meV_per_atom": 11, "magnetic_order": "none"}, "notes_on_the_results": {"notes": ["The remaining notes are on the crystal's structure and ground state.", "Another structure of this formula, one built by analogy with a form of TiMo₄, in space group R-3m, lies 10 meV per atom below the crystal."]}, "run_times": {"this_property": ["Our DFT code, r²SCAN single point with Bader charges (5 atoms, 1,152 k-points): 26 s on 4 vCPUs (AMD EPYC)."]}}